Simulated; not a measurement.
{"formula": "MgMn2SnO6", "space_group": "R3", "property": "effective masses", "method": {"name": "r²SCAN+U without spin–orbit coupling or phonons, as the bare bands' conductivity masses, averaged over each edge's carriers at 300 K", "program": "The DFT code and BoltzTraP2 26.3.1", "known_error": "We have no test on magnets, whose masses depend strongly on the functional and the U."}, "notes": ["A carrier's mass is the harmonic mean over directions.", "The distance to the next band is the least at one k-point, among the states within 0.1 eV of the edge.", "A density-of-states mass is that of one band with both spins which would hold as many carriers.", "The moments are held in their order, which a real crystal may have lost at 300 K. Another order, even of nearly the same energy, can halve or double a heavy mass.", "These masses can depend strongly on the U, and with the same U two codes differed by a quarter in one of our tests. Real carriers in such a crystal may hop as small polarons, which are left out.", "Coordinates of k are in the reciprocal axes of the conventional cell.", "The remaining notes are on the crystal's structure and ground state.", "In our tests on oxides, the gap in r²SCAN with a U missed measured ones by 0.5 eV on average, and was about as often too wide as too narrow.", "r²SCAN+U can choose the wrong magnetic order, or give one to a crystal that really has none."], "caution": "Some of these results are doubtful; see the notes after them.", "values": {"electron_mass_mₑ": 1.5, "electron_masses_by_direction_mₑ": {"in the ab plane": 1.8, "along c": 1.1}, "electron_density_of_states_mass_mₑ": 3.4, "effective_density_of_conduction_states_at_300_K_per_cm3": 1.6e+20, "conduction_bottom_at": "near k = (0.17, 0.24, 0.88)", "distance_to_the_next_conduction_band_of_its_spin_eV": 0.35, "distance_to_the_conduction_bottom_of_the_other_spin_eV": 1.33, "hole_mass_mₑ": 1.4, "hole_masses_by_direction_mₑ": {"in the ab plane": 1.4, "along c": 1.6}, "hole_density_of_states_mass_mₑ": 2.4, "effective_density_of_valence_states_at_300_K_per_cm3": 9.3e+19, "valence_top_at": "zone-boundary point k = (0.5, 0, 0.5)", "distance_to_the_next_valence_band_of_its_spin_eV": 0.21, "distance_to_the_valence_top_of_the_other_spin_eV": 2.0}, "structure": {"cell": {"a": 5.167, "c": 14.057}, "sites": [["Mg", "3a", 0, 0, 0], ["Mn", "3a", 0, 0, 0.2036], ["Mn", "3a", 0, 0, 0.7166], ["Sn", "3a", 0, 0, 0.5102], ["O", "9b", 0.0053, 0.2922, 0.1134], ["O", "9b", 0.0338, 0.6954, 0.2724]], "relaxed_in": "r²SCAN+U (U = 1.7 eV on Mn)", "starting_structure": "a calculated one from the Alexandria database"}, "ground_state": {"method": "r²SCAN+U", "program": "dft", "energy_above_hull_meV_per_atom": 53, "magnetic_order": "ferromagnetic"}, "notes_on_the_results": {"notes": ["The gap of these bands, 0.79 eV, is well under HSE06's, 1.61, but HSE06 can overstate the gaps of such compounds, so either may be the nearer."]}, "run_times": {"this_property": ["r²SCAN+U single point with band energies, 6 runs (10 atoms, 432 k-points, spin-polarised): from 11 s (bands at 78 k-points) to 30 s (bands at 320 k-points) on 16 vCPUs (AMD EPYC), summing to 2.0 min.", "BoltzTraP2, band interpolation and Boltzmann transport (10 atoms, 4 bands, 582 irreducible k-points): 9 s on 4 vCPUs (AMD EPYC).", "Together these used 33 vCPU-minutes."]}}